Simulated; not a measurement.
{"fragment": "MoO2Br2", "formula": "MoO2Br2", "covered_by": "N(CH3)2*, 5 in the cell, or 4.0 a nm²", "face": "tetragonal MoSi₂(112)", "about": "Part of a network of reactions for the thermal atomic layer deposition of MoSi2 on itself. The slab was cut from the crystal at rev-vdW-DF2's lattice (a = 3.215, c = 7.867 Å), and is 8.3 Å thick, with its lowest 57% of atoms held and Si outermost. In rev-vdW-DF2 it had the lowest surface energy of 19 endings of 9 low-index faces that aren't polar, each in its smallest cell, at chemical potentials midway between those of the film's equilibria with its two neighbouring solids. In rev-vdW-DF2's tests of this slab with Cl, CO and an adatom, a finer k-mesh than the energies' moved an energy of adsorption by up to 0.02 eV (1.8%), a wider cell (where the site was the same) by 0.03 eV (2.3%), and more held layers by 0.09 eV (7.4%), where the percentages are of those energies' mean size. Its outer atoms shift off their symmetric places, in patterns that lie within 0.02 eV a cell of one another. The film is taken to be this form of the crystal, though it may grow in another, or be amorphous.", "method": "Plane-wave PAW DFT in our DFT code. rev-vdW-DF2 made the structures and vibrations, from starts that learned potentials proposed, and r²SCAN+rVV10, optB88-vdW and RPBE are single points on those structures. optB88-vdW is close kin to rev-vdW-DF2, so their agreement shows little. RPBE has no dispersion, so it binds large fragments too weakly, to the slab and to each other. A star marks what is adsorbed. Energies are electronic, with no zero-point energy unless they say so. PET-MAD ran with D3 dispersion. The slab is Mo24Si60, with its lowest 48 atoms held, in a cell of 1.24 nm² by 27.5 Å, with a dipole correction. Its k-mesh is 2×2 shifted for structures and 3×3 for energies, which are extrapolated from a Gaussian smearing of 0.2 eV. Each energy had a search for lower electronic states. rev-vdW-DF2's also tested for a magnet, and the other methods have spin only where it found one. In a bond or a structure the slab's atoms are marked (s) and the layer's (l), and z is from the slab's highest atom under the layer alone. Atoms count as bonded within 1.22 times the sum of their covalent radii plus 0.1 Å, and hollows of different stacking aren't told apart. Wavenumbers are with the slab held still, so by the reduced mass the stretch of a bond to one of its atoms is too low, by up to about half where that atom is much the lighter. The layer is held still too, so the stretch of a heavy atom's bond to one of its light atoms can be several times too low. The layer's copies are spectators, and whatever the equation names is added to them. Every structure has that same count, which stay whole on the slab but are arranged anew, and its energy is taken against the layer alone, as its own search arranged it, which needn't be the lowest way. What is added can squeeze the spectators into the rest of a small cell, which can cost more than on a wide face at this coverage. Only a metal atom that is added, bare or in a complex, may bond to spectators, and not if one of its ligands is their like. Any other bond to one counts as another species, and so as another step. Whether such a layer would form, or last at a process's temperature, isn't tested here.", "the_layer_alone_in_rev-vdW-DF2": {"copies_by_their_bonds": {"N to 1 Si": 5}}, "known_errors": ["Against 9 binding energies of H, O and small molecules on Ru, Rh and Ir, derived from measurements, the mean absolute error was 0.33 eV (29% of the mean size) in rev-vdW-DF2, 0.49 (43%) in r²SCAN+rVV10, 0.33 (29%) in optB88-vdW and 0.29 (25%) in RPBE. In rev-vdW-DF2, all of them were too strong. RPBE's error is mostly that of NH₃ and two alkanes, which it binds too weakly or not at all. In rev-vdW-DF2, 7 differences between them of over 0.2 eV (0.61 on average) were 25% off, and 100% had the right sign. So rev-vdW-DF2 missed our pass mark (0.2 eV and 25%, with differences under 50% off and 85% right in sign). Trends between faces are barely tested. No measured case had a halogen, a precursor or a large ligand, or was on Mo or a compound.", "In all 26 whole reactions that were checked against tabulated enthalpies (of metal halides, carbonyls and RuO₄), all four methods put the way from the gaseous precursor to the film too far uphill, by a mean 1.6 to 1.9 eV a molecule (47% to 57% of the mean size). Their spread doesn't show this error, and how it's shared among the steps is unknown.", "That check is of clean faces. Among spectators only two values were checked, water's binding among O on Ru and CO's barrier to burning among O on Rh (with 0.44 of a layer, against the measured 0.5), and the mean absolute error was 0.18 eV (20% of the mean size) in rev-vdW-DF2, 0.33 (37%) in r²SCAN+rVV10, 0.18 (21%) in optB88-vdW and 0.27 (30%) in RPBE. These are too few for a pass.", "A lower arrangement may exist. A fragment that is no step's reactant has seldom had such a start.", "Of 161 random states and tops on covered faces, a search twice as long from another seed found one lower by over 0.1 eV for 29 (18%), by 1.12 eV at most, and only a higher one for 25. It found one for 1 of the 2 that had none.", "In 14 random cases with no spin in the narrower cells, VASP's r²SCAN+rVV10 gave the saddles' heights over their two ends within 0.008 eV of this program's on average (1.0% of their mean size), and 0.04 eV at worst."], "search": "The learned potential PET-MAD relaxed 56 starts, and then 48 changes to the lowest. The starts brought the free molecule down onto the layer or into a hole in it, or took its poses from the clean face, so a lower form may lie behind a barrier. Some were set aside, as one of the slab's atoms left its site (3 starts); it bonded to a spectator (1 start). Another learned potential relaxed the lowest again. DFT relaxed 7 of the proposed structures. The given state is from one that was taken from the path of a step.", "reaction": "MoO2Br2(g) → MoO2Br2*", "its_energy_eV": {"covered": {"rev-vdW-DF2": -2.56, "r²SCAN+rVV10": -3.19, "optB88-vdW": -2.71, "RPBE": 0.18, "range": "3.37 eV, 156% of their mean size (0.63 eV without RPBE)", "signs": "differ, but only by RPBE's"}, "clean": {"rev-vdW-DF2": -3.04, "r²SCAN+rVV10": -3.33, "optB88-vdW": -3.1, "RPBE": -1.43}}, "rise_from_the_clean_face_eV": {"rev-vdW-DF2": 0.48, "r²SCAN+rVV10": 0.14, "optB88-vdW": 0.38, "RPBE": 1.61, "range": "1.47 eV, 225% of their mean size (0.34 eV without RPBE)", "signs": "agree"}, "in_rev-vdW-DF2": {"bonded": "Mo to 2 Mo and 5 Si; Br to 1 Si; O to 1 Mo and 1 Si; O to 2 Si", "bonded_on_the_clean_face": "Mo to 1 Mo and 3 Si; Br to 1 Si; O to 1 Si (×2)", "bonds_to_the_slab_Å": {"Mo1–Si(s)": [2.54, 2.58, 2.59, 2.72, 2.96], "Mo1–Mo(s)": [3.05, 3.2], "Br3–Si(s)": [2.38], "O4–Si(s)": [1.74], "O4–Mo(s)": [2.08], "O5–Si(s)": [1.75, 1.77]}, "own_bonds_Å": {"Mo1–Br2": 2.57, "Mo1–Br3": 2.75, "Mo1–O4": 2.12, "Mo1–O5": 2.19}, "bader_charge_e": -2.89, "bader_charges_e": {"Mo1": 0.98, "Br2": -0.51, "Br3": -0.51, "O4": -1.31, "O5": -1.54}, "work_function_eV": {"the_layer_alone": 3.76, "with_it": 4.3}, "to_the_nearest_spectators_Å": ["Br2–H(l) 2.55", "Br2–H(l) 2.59", "Br2–H(l) 2.71"], "structure_Å": "Mo1 0.00 0.00 0.60; Br2 1.15 0.22 2.88; Br3 -2.06 0.90 2.18; O4 1.34 -1.62 0.34; O5 -1.07 -1.85 1.07; Si(s) 0.02 -0.17 -1.94; Mo(s) 2.44 -0.89 -1.27; Mo(s) -0.72 2.25 -1.34; Si(s) -1.70 -1.77 -0.56; Si(s) 1.66 1.54 -0.66; Si(s) 0.27 -2.95 0.69; Si(s) -2.36 0.69 -0.18; H(l) 2.24 -2.09 3.00; H(l) -0.05 2.51 2.84; H(l) 3.74 -0.40 3.38"}, "doubts": ["Some of these results are doubtful; see the notes after them."], "notes_on_the_results": {"doubts": ["MoO2Br2*, with the layer, moves an atom of the slab by about 1.32 Å, so it doesn't simply lie on the face as that was cut.", "In rev-vdW-DF2 3 of 5 starts of MoO2Br2* on the clean face didn't stay as they were. The lowest of those became MoO2* + 2 Br*, 1.08 eV below the given state, which may be short-lived."]}, "run_times": ["a search for a fragment's layers with the learned potential PET-MAD (165 atoms): 3,953 s on 16 vCPUs (AMD EPYC).", "anneals by molecular dynamics, and relaxations with a learned potential, and not DFT (129 atoms): 100 s on one shared H100.", "relaxations with a learned potential, and not DFT, 2 runs (129 to 134 atoms): 2 s each on one shared H100.", "rev-vdW-DF2 relaxation of a slab in our DFT code, 12 runs (129 to 134 atoms): 160 to 692 s each on 16 vCPUs (AMD EPYC, Intel Xeon).", "rev-vdW-DF2 single point on a slab in our DFT code, with a search for lower electronic states, 5 runs (129 to 134 atoms): 46 to 996 s each on 16 vCPUs (AMD EPYC, Intel Xeon).", "a search for a fragment's poses with the learned potential PET-MAD (89 atoms): 1,101 s on 16 vCPUs (AMD EPYC).", "a search for a fragment's poses among spectators with the learned potential PET-MAD (134 atoms): 2,078 s on 16 vCPUs (Intel Xeon).", "r²SCAN+rVV10 single point on a slab in our DFT code, with a search for lower electronic states, 2 runs (129 to 134 atoms): 141 to 222 s each on 16 vCPUs (AMD EPYC).", "optB88-vdW single point on a slab in our DFT code, with a search for lower electronic states, 2 runs (129 to 134 atoms): 152 to 154 s each on 16 vCPUs (Intel Xeon).", "RPBE single point on a slab in our DFT code, with a search for lower electronic states, 2 runs (129 to 134 atoms): 55 to 67 s each on 16 vCPUs (AMD EPYC, Intel Xeon).", "rev-vdW-DF2 force constants of an adsorbate by finite differences in our DFT code (134 atoms): 530 s on 16 vCPUs (AMD EPYC).", "rev-vdW-DF2 relaxation with a molecule's height held in our DFT code, with the learned potential PET-MAD choosing the steps, 2 runs (134 atoms): 232 to 346 s each on 16 vCPUs (AMD EPYC, Intel Xeon).", "r²SCAN+rVV10 single point on a slab in our DFT code, with a search for lower electronic states (134 atoms): 245 s on 32 vCPUs (AMD EPYC).", "optB88-vdW single point on a slab in our DFT code, with a search for lower electronic states (134 atoms): 356 s on 32 vCPUs (Intel Xeon).", "RPBE single point on a slab in our DFT code, with a search for lower electronic states (134 atoms): 106 s on 32 vCPUs (AMD EPYC)."]}